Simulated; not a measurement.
{"formula": "CuTe2", "space_group": "Pa-3", "property": "surface energy and work function", "of": {"face": "(2 1 0)", "termination": "half a plane of Cu, with 2 Te at 1.10 Å beneath it as cut"}, "method": {"name": "r²SCAN on a slab", "program": "dft", "known_error": "In our r²SCAN tests, work functions were 0.2 eV too low on average and up to 0.7 (37 faces of 16 crystals), and five elements' mean surface energies within 21% of measurement; compounds' are untested."}, "notes": ["The surface stress is rough: in our test on one face of a metal, it went from 0.8 to 1.9 N/m with the mesh and the thickness.", "The cut leaves half of one plane on each side, and a face that ends in a whole plane can have very different values.", "The cut breaks 10.1 Cu–Te (2.76 Å) and 2.0 Te–Te (2.78 Å) bonds per nm², for the two new faces together.", "The slab is bare and stoichiometric. A learned potential (PET-OMat) chose its cut and starting positions, from which r²SCAN relaxed it, with its middle held. A reconstruction may have been missed, and no other thickness was tried.", "The values leave out spin–orbit coupling.", "The remaining notes are on the crystal's structure and ground state.", "A real form can lie above another if it is made at high pressure or temperature. DFT can also misrank two forms, as r²SCAN puts rutile above anatase, and hcp Co above bcc."], "caution": "Some of these results are doubtful; see the notes after them.", "values": {"surface_energy_J_per_m2": 0.33, "work_function_eV": 5.14, "tensile_surface_stress_averaged_over_directions_N_per_m": 0.9, "outer_atoms_move_out_from_slab_middle_A": {"Cu": -2.04}}, "structure": {"cell": {"a": 6.638}, "sites": [["Cu", "4a", 0, 0, 0], ["Te", "8c", 0.3792, 0.3792, 0.3792]], "relaxed_in": "r²SCAN", "starting_structure": "a calculated one from the Materials Project", "slab": {"atoms": 48, "thickness_A": 11.9, "surface_cell": {"a": 6.64, "b": 14.84, "gamma": 90.0}}}, "ground_state": {"method": "r²SCAN", "program": "dft", "energy_above_hull_meV_per_atom": 56, "magnetic_order": "none"}, "notes_on_the_results": {"notes": ["Relaxing forms new Cu–Cu bonds of 2.62 Å.", "It moves Cu atoms by up to 2.1 Å, so the values are of a face that has rearranged, and may no longer end as it was cut.", "The atoms of so soft a crystal can stay where the learned potential left them, with forces under the limit, so the outer atoms' moves are unsure.", "Another cut of this face gives 0.26 J/m², as the mean of its two sides.", "Another cut of this face gives 0.28 J/m², as the mean of its two sides.", "Another cut of this face gives 0.35 J/m², as the mean of its two sides.", "The remaining notes are on the crystal's structure and ground state.", "Another structure of this formula, one built by analogy with a form of AuTe₂, in space group P2/c, lies 20 meV per atom below the crystal."]}, "run_times": {"this_property": ["The learned potential PET-OMat, first guess at the structure, which DFT may not use (12 atoms): 9 s on 4 vCPUs (AMD EPYC).", "The learned potential PET-OMat, screening and relaxations of candidate slabs, 3 runs (at most 112 atoms): from 57 s (1 face) to 4.5 min (8 faces) on 16 vCPUs, summing to 7.5 min.", "r²SCAN relaxation in a fixed cell, 8 runs (cell with vacuum): from 65 s (24 atoms, 36 k-points, 5 steps) to 8.4 min (72 atoms, 12 k-points, 15 steps) on 16 vCPUs (AMD EPYC), summing to 26 min.", "r²SCAN single point, 12 runs: from 21 s (12 atoms, 810 k-points) to 3.1 min (72 atoms, 27 k-points, cell with vacuum) on 16 vCPUs (AMD EPYC), summing to 19 min.", "Together these used 14 vCPU-hours.", "These runs were for 8 cuts of its faces together."]}}